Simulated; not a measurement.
{"fragment": "CCHCHCCHCC", "formula": "C7H3", "face": "Ru(10-15)", "about": "Part of a network of reactions for the thermal atomic layer deposition of Ru on itself. The slab was cut from the crystal at rev-vdW-DF2's lattice (a = 2.711, c = 4.276 Å), and is 7.2 Å thick, with its lowest 50% of atoms held. It has narrow (0001) terraces, between steps of both close-packed sorts. In rev-vdW-DF2's tests of this slab with Cl, CO and an adatom, a finer k-mesh than the energies' moved an energy of adsorption by up to 0.01 eV (0.6%), a wider cell (where the site was the same) by 0.01 eV (0.6%), and more held layers by 0.13 eV (7.0%), where the percentages are of those energies' mean size.", "method": "Plane-wave PAW DFT. rev-vdW-DF2 made the structures and vibrations, from starts that learned potentials proposed, and r²SCAN+rVV10, optB88-vdW and RPBE are single points on those structures. optB88-vdW is close kin to rev-vdW-DF2, so their agreement shows little, and RPBE has no dispersion, so it binds large fragments too weakly. A star marks what is adsorbed. Each fragment is alone in its cell on a clean face, where a film that grows is crowded and rough. Energies are electronic, with no zero-point energy unless they say so. The slab is Ru80, with its lowest 40 atoms held, in a cell of 1.35 nm² by 22.5 Å, with a dipole correction. Its k-mesh is 2×2 shifted for structures and 3×3 for energies, which are extrapolated from a Gaussian smearing of 0.2 eV. Each energy had a search for lower electronic states. rev-vdW-DF2's also tested for a magnet, and the other methods have spin only where it found one. Free molecules and solids were relaxed in rev-vdW-DF2 too, in cells and meshes of their own, and each method has one cutoff for them and the slab. Atoms count as bonded within 1.22 times the sum of their covalent radii plus 0.1 Å, and hollows of different stacking aren't told apart. Wavenumbers are with the slab held still, so by the reduced mass the stretch of a bond to one of its atoms is too low, by up to about half where that atom is much the lighter.", "search": "The learned potential PET-MAD relaxed 112 starts, which were made by docking it at random sites. It then tried 96 changes to the lowest. Another learned potential relaxed 144 more starts. DFT relaxed 3 of the proposed structures.", "known_errors": ["Against 9 binding energies of H, O and small molecules on Ru, Rh and Ir, derived from measurements, the mean absolute error was 0.33 eV (29% of the mean size) in rev-vdW-DF2, 0.49 (43%) in r²SCAN+rVV10, 0.33 (29%) in optB88-vdW and 0.29 (25%) in RPBE. In rev-vdW-DF2, all of them were too strong. RPBE's error is mostly that of NH₃ and two alkanes, which it binds too weakly or not at all. In rev-vdW-DF2, 7 differences between them of over 0.2 eV (0.61 on average) were 25% off, and 100% had the right sign. So rev-vdW-DF2 missed our pass mark (0.2 eV and 25%, with differences under 50% off and 85% right in sign). Trends between faces are barely tested. No measured case had a halogen, a precursor or a large ligand, or was on Mo or a compound.", "A random 75 early fragments were searched again, about three times as hard and from another seed. In rev-vdW-DF2 that found a state over 0.1 eV lower (3% of a mean formation energy) in 6 of them, by at most 0.8 eV. The larger ones among them had had about 50 to 65 starts on PET-MAD, where later ones have 112."], "first_starts_that_became_something_else_on_PET-MAD": {"cyclo[CCCCHCCHCH]*": 2, "CCCHCCHCC* + H*": 2, "CCHCCCHCC* + H*": 1, "cyclo[CCH(CC)CCHCH]*": 1, "others": 1}, "formation_energy_eV": {"reaction": "7 CH4(g) → CCHCHCCHCC* + 12.5 H2(g)", "rev-vdW-DF2": 6.11, "r²SCAN+rVV10": 6.88, "optB88-vdW": 6.41, "RPBE": 8.79, "range": "2.68 eV, 38% of their mean size (0.77 eV without RPBE)", "signs": "agree"}, "in_rev-vdW-DF2": {"bonded": "C to 3 Ru (×2); C to 2 Ru (×2); C to 1 Ru (×3)", "bonds_to_the_slab_Å": {"C1–Ru(s)": [2.02, 2.04, 2.16], "C2–Ru(s)": [2.09, 2.15], "C3–Ru(s)": [2.27], "C5–Ru(s)": [2.15, 2.16], "C6–Ru(s)": [2.25], "C8–Ru(s)": [2.36], "C10–Ru(s)": [1.98, 2.03, 2.08]}, "own_bonds_Å": {"C1–C2": 1.38, "C2–C3": 1.42, "C3–C5": 1.45, "C5–C6": 1.44, "C6–C8": 1.44, "C8–C10": 1.45}, "bader_charge_e": -1.58, "bader_charges_e": {"C1": -0.42, "C2": -0.34, "C3": -0.05, "C5": -0.24, "C6": -0.11, "C8": -0.11, "C10": -0.47}, "work_function_eV": {"clean": 4.87, "with_it": 4.54}, "d_band_centre_of_the_bonded_atoms_when_clean_eV": -1.46, "largest_move_of_a_slab_atom_Å": 0.3, "wavenumbers_cm-1": "180 250 261 299 346 353 380 414 433 450 477 526 530 564 670 749 796 834 940 990 1068 1098 1142 1272 1287 1355 1506 2995 3005 3028", "poses_and_their_eV_above_it_on_the_structures_mesh": [["C to 3 Ru (×2); C to 2 Ru (×2); C to 1 Ru (×3)", 0.0], ["C to 3 Ru; C to 2 Ru (×2); C to 1 Ru (×3); C to 4 Ru", 0.26], ["C to 3 Ru (×3); C to 2 Ru; C to 1 Ru (×3)", 0.33]], "structure_Å": "C1 0.00 0.00 0.02; C2 0.91 -0.91 0.52; C3 1.34 -1.99 1.32; H4 1.52 -1.84 2.40; C5 1.37 -3.34 0.79; C6 1.90 -4.41 1.60; H7 2.32 -4.23 2.59; C8 1.53 -5.74 1.17; H9 1.48 -6.56 1.90; C10 0.65 -5.70 0.02; Ru(s) 0.53 -1.40 -1.53; Ru(s) 0.26 1.35 -1.48; Ru(s) -1.89 -0.29 -0.64; Ru(s) 2.89 -1.14 -0.10; Ru(s) 0.85 -4.03 -1.19; Ru(s) 3.26 -3.83 -0.10; Ru(s) 3.37 -6.51 -0.09; Ru(s) 1.14 -6.84 -1.53; Ru(s) -1.27 -5.71 -0.63"}, "run_times": ["a search for a fragment's poses with the learned potential PET-MAD (90 atoms): 663 s on 16 vCPUs (AMD EPYC).", "relaxations with a learned potential, and not DFT (90 atoms): 16 s on one shared H100.", "rev-vdW-DF2 relaxation of a slab, 4 runs (80 to 90 atoms): 45 to 216 s each on 16 vCPUs (AMD EPYC, Intel Xeon).", "rev-vdW-DF2 single point on a slab, with a search for lower electronic states, 3 runs (80 to 90 atoms): 29 to 550 s each on 16 vCPUs (AMD EPYC, Intel Xeon).", "r²SCAN+rVV10 single point on a slab, with a search for lower electronic states, 2 runs (80 to 90 atoms): 156 to 712 s each on 16 vCPUs (AMD EPYC, Intel Xeon).", "optB88-vdW single point on a slab, with a search for lower electronic states, 2 runs (80 to 90 atoms): 54 to 124 s each on 16 vCPUs (AMD EPYC).", "RPBE single point on a slab, with a search for lower electronic states, 2 runs (80 to 90 atoms): 37 to 67 s each on 16 vCPUs (AMD EPYC, Intel Xeon).", "rev-vdW-DF2 force constants of an adsorbate by finite differences in the DFT code, 2 runs (90 atoms): 768 to 2,610 s each on 16 vCPUs (AMD EPYC, Intel Xeon)."]}